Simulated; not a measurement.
{"formula": "Y4SiS3", "space_group": "I4/mmm", "property": "band gap", "method": {"name": "HSE06, without phonons or spin–orbit coupling", "program": "dft", "known_error": "In our tests HSE06 closed several narrow gaps, of up to 0.3 eV, and an optical one of 0.75 eV. A zero can also be false where the real crystal has a lower symmetry."}, "notes": ["The calculation keeps the crystal's symmetry, so it could miss a gap that needs orbitals or charges to order, or atoms to pair."], "values": {"band_gap_eV": 0.0}, "structure": {"cell": {"a": 5.614, "c": 11.264}, "sites": [["Y", "4c", 0, 0.5, 0], ["Y", "4e", 0, 0, 0.247], ["Si", "2a", 0, 0, 0], ["S", "2b", 0, 0, 0.5], ["S", "4d", 0, 0.5, 0.25]], "relaxed_in": "r²SCAN", "starting_structure": "a calculated one from the Materials Project"}, "ground_state": {"method": "r²SCAN", "program": "dft", "energy_above_hull_meV_per_atom": 0, "band_gap_eV": 0.0, "magnetic_order": "none"}, "run_times": {"this_property": ["HSE06 single point with band energies (8 atoms, 75 k-points, bands at 7 k-points): 14 s on 16 vCPUs (AMD EPYC)."]}}